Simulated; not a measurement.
{"formula": "Nb2Ru3Si2", "space_group": "R3m", "property": "piezoelectric response", "method": {"name": "r²SCAN, from the Berry phases and stresses of strained cells, the Born charges and the vibrations at Γ, at 0 K", "program": "dft", "known_error": "In our tests of r²SCAN on three crystals like wurtzite, d₃₃ was 2 to 20% from the measured one, and a soft crystal's coefficients, or those whose electrons' and atoms' parts largely cancel, can be much further off."}, "notes": ["The coefficients are the independent ones of one domain, in Voigt's notation, with x along a and y in the plane of a and b. e is for a held strain, and d for a free crystal. Both change sign in the inverted crystal.", "The remaining notes are on the crystal's structure and ground state.", "In an intermetallic compound, boride, carbide or silicide of a transition metal, the gap in r²SCAN can be too wide as well as too narrow."], "structure": {"cell": {"a": 4.24, "c": 20.675}, "sites": [["Nb", "3a", 0, 0, 0], ["Nb", "3a", 0, 0, 0.4889], ["Ru", "3a", 0, 0, 0.1217], ["Ru", "3a", 0, 0, 0.6185], ["Ru", "3a", 0, 0, 0.871], ["Si", "3a", 0, 0, 0.2504], ["Si", "3a", 0, 0, 0.7412]], "relaxed_in": "r²SCAN", "starting_structure": "a calculated one from the Open Quantum Materials Database"}, "values": {"largest_longitudinal_e_C_per_m2": 0.77, "largest_longitudinal_d_pC_per_N": 3.2, "largest_shear_d_pC_per_N": 5.0, "size_of_hydrostatic_d_pC_per_N": 0.8, "largest_longitudinal_g_mV_m_per_N": 7.3, "largest_thickness_coupling_k2_percent": 0.4, "largest_shear_thickness_coupling_k2_percent": 0.5, "largest_clamped_film_e31f_C_per_m2": 0.77, "largest_harvesting_figure_GPa": 1.2, "e_C_per_m2": {"e15": -0.46, "e22": 0.06, "e31": -0.14, "e33": 0.77}, "d_pC_per_N": {"d15": -5.0, "d22": 0.3, "d31": -1.2, "d33": 3.2}, "elastic_constants_GPa": {"C11": 390, "C12": 165, "C13": 165, "C33": 366, "C44": 93.5, "C14": -2.0}}, "ground_state": {"method": "r²SCAN", "program": "dft", "energy_above_hull_meV_per_atom": 45, "magnetic_order": "none"}, "notes_on_the_results": {"notes": ["The longitudinal e is largest in size along c, at +0.77 C/m². Of that, −0.14 comes from the electrons with the atoms held, and +0.91 from the atoms' shifts, to which the vibration at 201 cm⁻¹ (51% Ru and 48% Nb, by kinetic energy) gives +1.07.", "A plate's most nearly longitudinal thickness vibration has a coupling k² of up to 0.4%, with the plate's normal along c. Along it, the static permittivity with the cell held is 49.2, and the stiffness against stretching is 366 GPa. A shear thickness vibration's k² is up to 0.5%, with the normal along (x, y, z) = (0.00, −0.50, 0.87). Its motion is along (x, y, z) = (0.00, 0.87, 0.49), with an e of 0.47 C/m² in size and a stiffness at zero field of 102 GPa. The static permittivity along that normal is 51.1.", "In a film that its substrate holds in the plane, the transverse coefficient e₃₁,f, which is the charge on its faces for a stretch in the plane, is up to 0.77 C/m² in size, with the film's normal along (x, y, z) = (0.00, −0.86, 0.51). With that normal, e₃₁,f is +0.77 C/m² for a stretch along (x, y, z) = (0.00, 0.51, 0.86), against +0.13 for one across that. Of the +0.77, −0.11 comes from the electrons with the atoms held, and +0.88 from the atoms' shifts, to which the vibration at 240 cm⁻¹ (81% Ru and 16% Nb, by kinetic energy) gives +0.64. The harvesting figure e₃₁,f²/ε is up to 1.2 GPa, with the normal along (x, y, z) = (0.00, −0.86, 0.52), where the film's relative permittivity is 54.8.", "In size, the largest longitudinal d is 3.2 pC/N, along c. The largest voltage coefficient g of a plate with electrodes on its faces, which is d over the free crystal's permittivity, both along its normal, is 7.3 mV m/N, along c. The largest shear coefficient of any cut is 5.0 pC/N in size, with the field along a, and the shear in a plane that contains the field. The hydrostatic coefficient, which is the polarisation that an equal pressure on all sides gives, is 0.8 pC/N in size. For a field along the polar axis, in whichever sense gives the larger result, the least of the three principal strain coefficients is −1.2 pC/N."]}, "run_times": {"this_property": ["r²SCAN DFPT Γ-point phonons, permittivity and Born charges with their ground state (7 atoms, 392 k-points, further k-points of its own for the field's response): 55 s on 16 vCPUs (Intel Xeon).", "r²SCAN single point with Berry-phase polarisation (7 atoms, 11×11×11 k-mesh): 38 s on 4 vCPUs (Intel Xeon).", "r²SCAN single point with Berry-phase polarisation, 4 runs (7 atoms, 11×11×11 k-mesh): 10 to 34 s each on 16 vCPUs, summing to 69 s.", "Together these used 36 vCPU-minutes."]}}